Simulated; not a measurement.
{"series": "Loss of X from LiX as a radical, in the gas", "what_changes": "the ligand X", "about": "These values are gathered from the members' own records, and the series may have further members that aren't given here. A pair of members is compared in the methods that have both. The methods disagree on it if two put it in opposite orders, each by more than any stated margin, and it's otherwise too close to tell if one is within that margin. Signs are counted likewise. A percentage is null where the mean size is within the margin. Agreement between methods doesn't show that they're right.", "quantities": [{"quantity": "the reaction's enthalpy at 298 K, in kJ/mol", "methods_and_checks": ["Single points, in Gaussian bases, on PBE0-D3(BJ) structures, with shared vibrational and spin–orbit terms. CCSD(T) is in a triple-zeta basis, with MP2's correction to quadruple zeta. A member may never have been made. The check that follows covers only the members that are marked as within it. On 36 measured main-group bond enthalpies (nearly all to H, halogens or alkyls, and none of them to Ga or In), ωB97M-V is off by a mean of 10 kJ/mol (3.1%), and passes the marks that were set beforehand."], "members": [{"member": "LiCp (X = Cp)", "ωB97M-V": 365.1, "PBE0-D3(BJ)": 348.1, "r²SCAN-D4": 342.9, "ωB97M(2)": 360.7, "CCSD(T)": 360.4}, {"member": "Li(MeCp) (X = MeCp, methylcyclopentadienyl)", "ωB97M-V": 347.4, "PBE0-D3(BJ)": 329.9, "r²SCAN-D4": 323.6, "ωB97M(2)": 343.8, "CCSD(T)": 345.2}, {"member": "Li(EtCp) (X = EtCp, ethylcyclopentadienyl)", "ωB97M-V": 348.8, "PBE0-D3(BJ)": 331.0, "r²SCAN-D4": 324.6, "ωB97M(2)": 345.7, "CCSD(T)": 347.2}, {"member": "Li(iPrCp) (X = iPrCp, isopropylcyclopentadienyl)", "ωB97M-V": 350.3, "PBE0-D3(BJ)": 332.6, "r²SCAN-D4": 326.1, "ωB97M(2)": 346.5, "CCSD(T)": 347.7}, {"member": "Li(C5Me5) (X = C5Me5, pentamethylcyclopentadienyl)", "ωB97M-V": 311.0, "PBE0-D3(BJ)": 292.1, "r²SCAN-D4": 281.5, "ωB97M(2)": 307.1, "CCSD(T)": 311.2}, {"member": "Li(allyl) (X = allyl, allyl)", "note": "The DFT code warned of allyl in CCSD(T) (reference not lowest), so that method's value is less sure.", "ωB97M-V": 219.3, "PBE0-D3(BJ)": 199.9, "r²SCAN-D4": 195.6, "ωB97M(2)": 210.9, "CCSD(T)": 209.4}, {"member": "LiH (X = H)", "ωB97M-V": 247.4, "PBE0-D3(BJ)": 216.2, "r²SCAN-D4": 227.5, "ωB97M(2)": 234.2, "CCSD(T)": 238.1}, {"member": "LiMe (X = Me)", "ωB97M-V": 210.8, "PBE0-D3(BJ)": 183.8, "r²SCAN-D4": 177.3, "ωB97M(2)": 200.4, "CCSD(T)": 199.8}, {"member": "LiEt (X = Et)", "ωB97M-V": 175.0, "PBE0-D3(BJ)": 146.8, "r²SCAN-D4": 139.1, "ωB97M(2)": 166.5, "CCSD(T)": 168.2}, {"member": "LiF (X = F)", "ωB97M-V": 570.8, "PBE0-D3(BJ)": 544.7, "r²SCAN-D4": 557.5, "ωB97M(2)": 560.5, "CCSD(T)": 568.4}, {"member": "LiCl (X = Cl)", "ωB97M-V": 471.3, "PBE0-D3(BJ)": 451.0, "r²SCAN-D4": 461.1, "ωB97M(2)": 458.1, "CCSD(T)": 460.8}, {"member": "LiBr (X = Br)", "ωB97M-V": 406.1, "PBE0-D3(BJ)": 395.8, "r²SCAN-D4": 406.6, "ωB97M(2)": 405.4, "CCSD(T)": 407.3}, {"member": "LiI (X = I)", "ωB97M-V": 335.1, "PBE0-D3(BJ)": 328.0, "r²SCAN-D4": 334.4, "ωB97M(2)": 337.5, "CCSD(T)": 337.9}, {"member": "Li(NH2) (X = NH2, amido)", "ωB97M-V": 309.4, "PBE0-D3(BJ)": 282.5, "r²SCAN-D4": 281.9, "ωB97M(2)": 301.6, "CCSD(T)": 304.1}, {"member": "Li(NMe2) (X = NMe2, dimethylamido)", "ωB97M-V": 241.9, "PBE0-D3(BJ)": 217.5, "r²SCAN-D4": 213.3, "ωB97M(2)": 237.1, "CCSD(T)": 243.4}, {"member": "Li(NEtMe) (X = NEtMe, ethylmethylamido)", "ωB97M-V": 247.9, "PBE0-D3(BJ)": 225.0, "r²SCAN-D4": 221.2, "ωB97M(2)": 242.9, "CCSD(T)": 250.2}, {"member": "Li(NEt2) (X = NEt2, diethylamido)", "ωB97M-V": 251.8, "PBE0-D3(BJ)": 229.2, "r²SCAN-D4": 225.2, "ωB97M(2)": 247.3, "CCSD(T)": 254.6}, {"member": "Li(OH) (X = OH, hydroxo)", "ωB97M-V": 430.8, "PBE0-D3(BJ)": 403.4, "r²SCAN-D4": 410.0, "ωB97M(2)": 423.9, "CCSD(T)": 429.3}, {"member": "Li(OMe) (X = OMe, methoxo)", "ωB97M-V": 372.9, "PBE0-D3(BJ)": 345.4, "r²SCAN-D4": 347.2, "ωB97M(2)": 368.4, "CCSD(T)": 378.0}, {"member": "Li(OEt) (X = OEt, ethoxo)", "ωB97M-V": 373.4, "PBE0-D3(BJ)": 345.6, "r²SCAN-D4": 347.8, "ωB97M(2)": 370.0, "CCSD(T)": 380.7}, {"member": "Li(OiPr) (X = OiPr, isopropoxo)", "ωB97M-V": 382.1, "PBE0-D3(BJ)": 354.3, "r²SCAN-D4": 356.4, "ωB97M(2)": 377.8, "CCSD(T)": 387.7}, {"member": "Li(OtBu) (X = OtBu, tert-butoxo)", "ωB97M-V": 383.6, "PBE0-D3(BJ)": 355.4, "r²SCAN-D4": 357.6, "ωB97M(2)": 379.5, "CCSD(T)": 389.8}, {"member": "Li(OAc) (X = OAc, acetato)", "note": "The DFT code warned of OAc in CCSD(T) (other roots, reference not lowest), so that method's value is less sure.", "ωB97M-V": 514.1, "PBE0-D3(BJ)": 477.4, "r²SCAN-D4": 466.4, "ωB97M(2)": 500.2, "CCSD(T)": 509.8}, {"member": "Li(acac) (X = acac, acetylacetonato)", "ωB97M-V": 485.2, "PBE0-D3(BJ)": 467.8, "r²SCAN-D4": 470.2, "ωB97M(2)": 477.9, "CCSD(T)": 481.1}, {"member": "Li(tfac) (X = tfac, trifluoroacetylacetonato)", "ωB97M-V": 505.2, "PBE0-D3(BJ)": 488.0, "r²SCAN-D4": 491.5, "ωB97M(2)": 497.9, "CCSD(T)": 501.4}, {"member": "Li(hfac) (X = hfac, hexafluoroacetylacetonato)", "ωB97M-V": 534.3, "PBE0-D3(BJ)": 518.5, "r²SCAN-D4": 522.4, "ωB97M(2)": 526.5, "CCSD(T)": 529.7}, {"member": "Li(thd) (X = thd, 2,2,6,6-tetramethyl-3,5-heptanedionato)", "ωB97M-V": 492.8, "PBE0-D3(BJ)": 473.2, "r²SCAN-D4": 475.6, "ωB97M(2)": 485.7, "CCSD(T)": 490.2}, {"member": "Li(acnac) (X = acnac, 4-methylamino-3-penten-2-onato)", "ωB97M-V": 437.8, "PBE0-D3(BJ)": 419.0, "r²SCAN-D4": 417.9, "ωB97M(2)": 432.5, "CCSD(T)": 435.7}, {"member": "Li(nacnac) (X = nacnac, N,N'-dimethyl-2,4-pentanediiminato)", "ωB97M-V": 397.8, "PBE0-D3(BJ)": 381.2, "r²SCAN-D4": 377.6, "ωB97M(2)": 394.4, "CCSD(T)": 395.3}, {"member": "Li(Me-amd) (X = Me-amd, N,N'-dimethylacetamidinato)", "note": "The DFT code warned of Me-amd in CCSD(T) (reference not lowest), so that method's value is less sure.", "ωB97M-V": 371.5, "PBE0-D3(BJ)": 348.4, "r²SCAN-D4": 345.8, "ωB97M(2)": 366.9, "CCSD(T)": 371.8}, {"member": "Li(iPr-fmd) (X = iPr-fmd, N,N'-diisopropylformamidinato)", "ωB97M-V": 385.6, "PBE0-D3(BJ)": 363.5, "r²SCAN-D4": 360.5, "ωB97M(2)": 380.4, "CCSD(T)": 385.3}, {"member": "Li(iPr-amd) (X = iPr-amd, N,N'-diisopropylacetamidinato)", "ωB97M-V": 374.9, "PBE0-D3(BJ)": 352.6, "r²SCAN-D4": 348.9, "ωB97M(2)": 369.4, "CCSD(T)": 374.8}, {"member": "Li(guan) (X = guan, N,N'-diisopropyl-2-dimethylamidoguanidinato)", "note": "The DFT code warned of guan in CCSD(T) (reference not lowest), so that method's value is less sure.", "ωB97M-V": 367.7, "PBE0-D3(BJ)": 344.7, "r²SCAN-D4": 339.6, "ωB97M(2)": 360.5, "CCSD(T)": 366.3}, {"member": "Li(triaz) (X = triaz, 1,3-diisopropyltriazenido)", "note": "The DFT code warned of triaz in CCSD(T) (reference not lowest), so that method's value is less sure.", "ωB97M-V": 373.7, "PBE0-D3(BJ)": 342.0, "r²SCAN-D4": 335.3, "ωB97M(2)": 366.0, "CCSD(T)": 371.6}, {"member": "Li(dmae) (X = dmae, 2-dimethylaminoethoxo)", "ωB97M-V": 416.4, "PBE0-D3(BJ)": 382.2, "r²SCAN-D4": 369.3, "ωB97M(2)": 412.6, "CCSD(T)": 428.1}, {"member": "Li(dmap) (X = dmap, 1-dimethylamino-2-propoxo)", "ωB97M-V": 418.8, "PBE0-D3(BJ)": 384.9, "r²SCAN-D4": 371.7, "ωB97M(2)": 415.4, "CCSD(T)": 431.4}, {"member": "Li(dmamp) (X = dmamp, 1-dimethylamino-2-methyl-2-propoxo)", "note": "The DFT code warned of dmamp in CCSD(T) (large singles), so that method's value is less sure.", "ωB97M-V": 415.3, "PBE0-D3(BJ)": 380.7, "r²SCAN-D4": 367.0, "ωB97M(2)": 412.3, "CCSD(T)": 429.2}, {"member": "Li(mmp) (X = mmp, 1-methoxy-2-methyl-2-propoxo)", "ωB97M-V": 419.2, "PBE0-D3(BJ)": 389.8, "r²SCAN-D4": 384.7, "ωB97M(2)": 415.3, "CCSD(T)": 428.4}, {"member": "Li(dmp) (X = dmp, 3-dimethylaminopropyl)", "ωB97M-V": 247.4, "PBE0-D3(BJ)": 222.5, "r²SCAN-D4": 213.2, "ωB97M(2)": 241.0, "CCSD(T)": 245.3}], "agreement": {"margin": 4.0, "all methods": {"on_each_member's_sign": {"agree": 39, "disagree": 0}, "on_each_pair's_order": {"agree": 681, "disagree": 19, "too_close_to_tell": 41}}, "PBE0-D3(BJ) against ωB97M-V": {"on_each_member's_sign": {"agree": 39, "disagree": 0}, "on_each_pair's_order": {"agree": 692, "disagree": 6, "too_close_to_tell": 43}, "mean_difference": -23.5, "mean_absolute_difference_as_percent_of_the_mean_size": 6.3, "mean_absolute_difference_in_changes_between_members_as_percent_of_their_mean_size": 7.1}, "r²SCAN-D4 against ωB97M-V": {"on_each_member's_sign": {"agree": 39, "disagree": 0}, "on_each_pair's_order": {"agree": 692, "disagree": 14, "too_close_to_tell": 35}, "mean_difference": -25.5, "mean_absolute_difference_as_percent_of_the_mean_size": 6.9, "mean_absolute_difference_in_changes_between_members_as_percent_of_their_mean_size": 11.6}, "ωB97M(2) against ωB97M-V": {"on_each_member's_sign": {"agree": 39, "disagree": 0}, "on_each_pair's_order": {"agree": 709, "disagree": 0, "too_close_to_tell": 32}, "mean_difference": -5.88, "mean_absolute_difference_as_percent_of_the_mean_size": 1.6, "mean_absolute_difference_in_changes_between_members_as_percent_of_their_mean_size": 3.3}, "CCSD(T) against ωB97M-V": {"on_each_member's_sign": {"agree": 39, "disagree": 0}, "on_each_pair's_order": {"agree": 706, "disagree": 1, "too_close_to_tell": 34}, "mean_difference": -0.387, "mean_absolute_difference_as_percent_of_the_mean_size": 1.2, "mean_absolute_difference_in_changes_between_members_as_percent_of_their_mean_size": 6.3}}}, {"quantity": "the length of the bond that breaks, in Å", "methods_and_checks": ["Relaxed in PBE0-D3(BJ), in the DFT code. On 33 measured gas-phase bond lengths, PBE0-D3(BJ) is off by a mean of 0.009 Å (0.5%), and passes the marks that were set beforehand."], "members": [{"member": "LiH (X = H)", "PBE0-D3(BJ)": 1.6}, {"member": "LiMe (X = Me)", "PBE0-D3(BJ)": 1.96}, {"member": "LiEt (X = Et)", "PBE0-D3(BJ)": 1.981}, {"member": "LiF (X = F)", "PBE0-D3(BJ)": 1.568}, {"member": "LiCl (X = Cl)", "PBE0-D3(BJ)": 2.022}, {"member": "LiBr (X = Br)", "PBE0-D3(BJ)": 2.17}, {"member": "LiI (X = I)", "PBE0-D3(BJ)": 2.391}, {"member": "Li(NH2) (X = NH2, amido)", "PBE0-D3(BJ)": 1.728}, {"member": "Li(NMe2) (X = NMe2, dimethylamido)", "PBE0-D3(BJ)": 1.737}, {"member": "Li(NEtMe) (X = NEtMe, ethylmethylamido)", "PBE0-D3(BJ)": 1.744}, {"member": "Li(NEt2) (X = NEt2, diethylamido)", "PBE0-D3(BJ)": 1.752}, {"member": "Li(OH) (X = OH, hydroxo)", "PBE0-D3(BJ)": 1.579}, {"member": "Li(OMe) (X = OMe, methoxo)", "PBE0-D3(BJ)": 1.58}, {"member": "Li(OEt) (X = OEt, ethoxo)", "PBE0-D3(BJ)": 1.583}, {"member": "Li(OiPr) (X = OiPr, isopropoxo)", "PBE0-D3(BJ)": 1.584}, {"member": "Li(OtBu) (X = OtBu, tert-butoxo)", "PBE0-D3(BJ)": 1.584}]}]}